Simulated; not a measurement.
{"formula": "YbFe2Al10", "space_group": "Cmcm", "property": "electric field gradients and quadrupole couplings", "method": {"name": "r²SCAN", "program": "dft", "known_error": "In our tests on 74 crystals, none a known magnet or with a U, 83 quadrupole couplings lay typically 10% from the measured ones, but small ones can be far off, and in four salts with nearly degenerate d orbitals Fe's Mössbauer splittings were mostly 1.6 to 3 times too large."}, "notes": ["The gradients are for atoms at rest. Vzz is the tensor's principal value of largest size. A coupling is the size of eQVzz/h, for the isotope's tabulated quadrupole moment Q (Stone, IAEA, INDC(NDS)-0833, 2021). A site's number counts its element's sites in the structure's order.", "Spin–orbit coupling is left out, which can move the gradients at and beside Yb. In our tests it moved some heavy elements' by next to nothing, and Bi's in Bi₂Se₃ by over half.", "The gradients are those of the magnetic state, whose order, uneven filling of the orbitals or slight distortion can give a site a gradient or an asymmetry that the structure's symmetry forbids. Where it makes a site's atoms differ, the largest is given. An NQR line leaves out the hyperfine field of that order, which would split it.", "The remaining notes are on the crystal's structure and ground state.", "r²SCAN binds trivalent Yb too weakly, by about 0.6 eV for each Yb atom beyond its usual error, and divalent YbCl₂ by 0.4, in our tests against measurement. It also puts Yb's filled 4f levels too high, which narrows the gap of a compound of divalent Yb or closes it.", "r²SCAN can give a metal moments that are too large, or that the real one lacks, and can choose the wrong order."], "caution": "Some of these results are doubtful; see the notes after them.", "structure": {"cell": {"a": 8.851, "b": 10.118, "c": 8.897}, "sites": [["Yb", "4c", 0, 0.1216, 0.25], ["Fe", "8d", 0.25, 0.25, 0], ["Al", "8e", 0.2268, 0, 0], ["Al", "8f", 0, 0.1575, 0.5962], ["Al", "8f", 0, 0.3744, 0.0478], ["Al", "8g", 0.1527, 0.6275, 0.25], ["Al", "8g", 0.228, 0.3596, 0.25]], "relaxed_in": "r²SCAN", "starting_structure": "a calculated one from the Materials Project"}, "values": {"sites": {"Yb": {"Vzz_1e21_V_per_m2": null}, "Fe": {"Vzz_1e21_V_per_m2": 1.52, "asymmetry": 0.18}, "Al1": {"Vzz_1e21_V_per_m2": -3.21, "asymmetry": 0.02, "Vzz_axis": "along b (towards a neighbouring Fe)", "isotope": "27Al", "quadrupole_coupling_size_MHz": 11.4, "highest_NQR_line_MHz": 3.41}, "Al2": {"Vzz_1e21_V_per_m2": 2.27, "asymmetry": 0.23, "Vzz_axis": "at 68° to its shortest bond (to Al)", "isotope": "27Al", "quadrupole_coupling_size_MHz": 8.03, "highest_NQR_line_MHz": 2.38}, "Al3": {"Vzz_1e21_V_per_m2": 2.97, "asymmetry": 0.17, "Vzz_axis": "at 48° to its shortest bond (to Al)", "isotope": "27Al", "quadrupole_coupling_size_MHz": 10.5, "highest_NQR_line_MHz": 3.14}, "Al4": {"Vzz_1e21_V_per_m2": 0.3, "asymmetry": 0.1, "Vzz_axis": "at 19° to its shortest bond (to Al)", "isotope": "27Al", "quadrupole_coupling_size_MHz": 1.05, "highest_NQR_line_MHz": 0.315}, "Al5": {"Vzz_1e21_V_per_m2": 2.74, "asymmetry": 0.7, "Vzz_axis": "along a", "isotope": "27Al", "quadrupole_coupling_size_MHz": 9.7, "highest_NQR_line_MHz": 2.7}}}, "ground_state": {"method": "r²SCAN", "program": "dft", "energy_above_hull_meV_per_atom": 0, "magnetic_order": "antiferromagnetic", "kind_of_order_is_decided_in_this_method": false}, "notes_on_the_results": {"notes": ["In 10²¹ V/m², Vzz comes out as +0.96 (asymmetry 0.14) at Yb. That isn't given as a value, since the f shell may be partly filled, and this calculation can't be relied on for which of its orbitals are filled.", "By Löwdin's projections, Al1's p orbital along the axis of Vzz holds 0.83 electrons, and the two across it 0.66 each on average; Al3's p orbital along the axis of Vzz holds 0.62 electrons, and the two across it 0.78 each on average; Al5's p orbital along the axis of Vzz holds 0.66 electrons, and the two across it 0.79 each on average. These counts move charge from anions to cations, so they compare only between sites with like neighbours, and to about 0.03 electron. In our tests an imbalance of under 0.2 electron followed the gradient poorly.", "At Fe, a coarser mesh of k-points may change the gradient by up to a quarter, or by 0.04 × 10²¹ V/m² where it is small.", "The remaining notes are on the crystal's structure and ground state.", "The magnetic order is undecided, since the lowest states are too close to rank with confidence.", "Spin–orbit coupling takes the ground state's density of states at the Fermi level from 0.38 to 0.54 per eV per atom. So large a change may come from a sharp peak, and is then unreliable."]}, "run_times": {"this_property": ["r²SCAN single point with electric field gradients, 2 runs (52 atoms, spin-polarised): 3.6 min (72 k-points) and 4.8 min (128 k-points) on 16 vCPUs (AMD EPYC).", "r²SCAN single point (52 atoms, 128 k-points, spin-polarised): 5.0 min on 16 vCPUs (AMD EPYC).", "Together these used 3.6 vCPU-hours."]}}